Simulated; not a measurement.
{"formula": "Tc(HF2)F4", "space_group": "P-1", "property": "relaxed structure and formation energy", "method": {"name": "r²SCAN+rVV10", "program": "dft", "known_error": "On molecular and organic crystals with hydrogen in our tests, none with a Hubbard U, it put 14 formation energies 0.1 eV per atom below their measured enthalpies, and made volumes 5% too small, on average. Its competing phases and elements may have used any of our builds. Put on one zero, their energies agreed within 0.13 meV per atom in nine of ten, but about one magnetic run in fifty ended in another state."}, "notes": ["The hull is built from a list of measured and predicted phases of these elements, in the same method. Most of those were relaxed by a learned potential and then loosely by DFT, which in a few left the potential's cell as it was.", "In our tests the cohesive energies of 22 transition metals missed by 0.4 eV per atom on average, and a compound carries its elements' errors in proportion.", "The density takes Tc's mass number as 98.", "A label such as F1 counts that element's sites, in the structure's order.", "The formation energy is relative to hcp Tc, H₂ molecules and F₂ molecules.", "Our list of phases has no other structure of this formula, so none was compared.", "Technetium has no stable isotope, so this crystal is radioactive.", "Without a U, the gap in r²SCAN+rVV10 of a compound with moments on an open d shell can be several times too narrow.", "r²SCAN+rVV10 can choose the wrong magnetic order, or give one to a crystal that really has none."], "caution": "Some of these results are doubtful; see the notes after them.", "structure": {"cell": {"a": 4.945, "b": 4.903, "c": 5.052, "alpha": 91.2, "beta": 112.77, "gamma": 119.92}, "sites": [["Tc", "1a", 0, 0, 0], ["H", "1f", 0.5, 0, 0.5], ["F", "2i", 0.1206, 0.376, 0.2286], ["F", "2i", 0.1967, 0.2345, 0.774], ["F", "2i", 0.4536, 0.0658, 0.2782]], "relaxed_in": "r²SCAN+rVV10", "before_relaxation": {"source": "a calculated one from the Alexandria database", "space_group": "P-1", "cell": {"a": 5.095, "b": 5.097, "c": 5.124, "alpha": 93.78, "beta": 111.61, "gamma": 117.11}, "sites": [["Tc", "1a", 0, 0, 0], ["H", "1f", 0.5, 0, 0.5], ["F", "2i", 0.0947, 0.361, 0.2274], ["F", "2i", 0.2007, 0.2232, 0.7857], ["F", "2i", 0.4366, 0.0631, 0.2825]]}}, "values": {"formation_energy_eV_per_atom": -2.125, "energy_above_hull_meV_per_atom": 0, "cohesive_energy_eV_per_atom": 3.91, "band_gap_eV": 0.87, "gap_is_direct": true, "least_direct_gap_eV": 0.87, "density_g_per_cm3": 3.75, "volume_Å3_per_atom": 11.79, "magnetic_order": "ferromagnetic", "kind_of_order_is_decided_in_this_method": false, "net_moment_μB_per_formula_unit": 2.0, "dimensions_of_bonding": 1, "is_polar": false, "nearest_neighbours_Å": {"H–F": 1.14, "Tc–F": 1.84}, "neighbours": {"Tc": "6 F (4 at 1.84 and 2 at 1.98 Å) [TcF₆ octahedron]", "H": "2 F at 1.14 Å (180° apart)", "F1": "1 Tc at 1.84 Å", "F2": "1 Tc at 1.84 Å", "F3": "1 H at 1.14 Å and 1 Tc at 1.98 Å"}, "lowest_mixture_of_other_formulas": [{"formula": "TcF6", "space_group": "Pnma", "share_of_atoms": 0.438, "formation_energy_eV_per_atom": -2.177, "structure_is_from": "the Materials Project"}, {"formula": "TcF4", "space_group": "Fdd2", "share_of_atoms": 0.312, "formation_energy_eV_per_atom": -2.39, "structure_is_from": "our own calculations"}, {"formula": "HF", "space_group": "Cmc2_1", "share_of_atoms": 0.25, "formation_energy_eV_per_atom": -1.678, "structure_is_from": "our own calculations"}], "energy_above_that_mixture_meV_per_atom": -6}, "notes_on_the_results": {"notes": ["DFT reaches this structure both by itself and after a learned potential has taken the relaxation's first steps. No distortion of lower symmetry was looked for, except any that an order of spins or orbitals brings, so the crystal may be unstable against one.", "Another state ties with parallel spins, which are shown by convention.", "The strongest bonds, judged by their lengths, form chains, and the shortest contact between those is H–F at 2.62 Å. Between atoms other than H it is F–F at 2.76 Å.", "The relaxed crystal is itself among the listed phases, one from Alexandria.", "The magnetic order is undecided, since the lowest states are too close to rank with confidence.", "The gap depends on the order: in r²SCAN+rVV10 and on the same k-points, another state, with opposed spins and no net moment, has a gap that is 0.14 eV wider.", "The band gap is direct, at the zone-boundary point k = (0, 0.5, 0). Both edges of the gap belong to the majority spin. Here k is in the reciprocal axes of the conventional cell."]}, "run_times": {"relaxation_and_ground_state": ["The learned potential PET-MAD, first guess at the structure, which DFT may not use (8 atoms): 11 s on 4 vCPUs (Intel Xeon).", "r²SCAN+rVV10 single point, 3 runs (8 atoms): from 6 s (100 k-points, spin-polarised) to 11 s (210 k-points, light settings) on 4 vCPUs, summing to 23 s.", "r²SCAN+rVV10 single point, 22 runs (spin-polarised): from 3 s (8 atoms, 216 k-points, light settings) to 15 s (16 atoms, 144 k-points, light settings) on 16 vCPUs, summing to 2.4 min.", "r²SCAN+rVV10 relaxation, 8 runs (spin-polarised): from 3 s (8 atoms, 100 k-points, 2 steps) to 17 s (8 atoms, 448 k-points, 2 steps) on 16 vCPUs, summing to 81 s.", "r²SCAN+rVV10 single point with band energies, 2 runs (8 atoms, 448 k-points, spin-polarised): 6 s (bands at 38 k-points) and 8 s (bands at 655 k-points) on 16 vCPUs (AMD EPYC).", "Together these used 66 vCPU-minutes."]}}